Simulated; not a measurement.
{"formula": "TiCu2Zn", "space_group": "Fm-3m", "property": "relaxed structure and formation energy", "method": {"name": "r²SCAN", "program": "dft", "known_error": "On alloys and other crystals with few anions or none in our tests, it missed measured formation enthalpies by 0.05 eV per atom and volumes by 1.5% on average. Its competing phases and elements may have used one too. Put on one zero, their energies agreed within 0.13 meV per atom in nine of ten, but about one magnetic run in fifty ended in another state."}, "notes": ["A learned potential took the relaxation's first steps, and DFT finished it. No distortion of lower symmetry was looked for, except any that an order of spins or orbitals brings, so the crystal may be unstable against one.", "The hull is built from a list of measured and predicted phases of these elements, in the same method. Most of those were relaxed by a learned potential and then loosely by DFT, which in a few left the potential's cell as it was.", "In our tests the cohesive energies of 22 transition metals missed by 0.4 eV per atom on average, and a compound carries its elements' errors in proportion.", "The states at the Fermi level are averaged over about 0.1 eV.", "The formation energy is relative to ω-Ti (lower in r²SCAN than its usual form), fcc Cu and hcp Zn.", "Our list of phases has no other structure of this formula, so none was compared.", "The relaxed crystal is itself among the listed phases, one from the Materials Project."], "values": {"formation_energy_eV_per_atom": -0.19, "energy_above_hull_meV_per_atom": 0, "cohesive_energy_eV_per_atom": 3.68, "band_gap_eV": 0.0, "states_at_fermi_level_per_eV_per_atom": 0.39, "unenhanced_sommerfeld_coefficient_mJ_per_K2_per_mol_of_atoms": 0.92, "density_g_per_cm3": 7.64, "volume_Å3_per_atom": 13.06, "magnetic_order": "none", "dimensions_of_bonding": 3, "is_polar": false, "nearest_neighbours_Å": {"Cu–Zn": 2.57, "Ti–Cu": 2.57}, "neighbours": {"Ti": "8 Cu at 2.57 Å and 6 Zn at 2.97 Å", "Cu": "4 Zn at 2.57 Å, 4 Ti at 2.57 Å and 6 Cu at 2.97 Å", "Zn": "8 Cu at 2.57 Å and 6 Ti at 2.97 Å"}, "lowest_mixture_of_other_formulas": [{"formula": "TiCu4", "space_group": "Pnma", "share_of_atoms": 0.625, "formation_energy_eV_per_atom": -0.091, "structure_is_from": "the Materials Project"}, {"formula": "TiZn2", "space_group": "P6_3/mmc", "share_of_atoms": 0.375, "formation_energy_eV_per_atom": -0.29, "structure_is_from": "the Materials Project"}], "energy_above_that_mixture_meV_per_atom": -24}, "structure": {"cell": {"a": 5.933}, "sites": [["Ti", "4a", 0, 0, 0], ["Cu", "8c", 0.25, 0.25, 0.25], ["Zn", "4b", 0.5, 0.5, 0.5]], "relaxed_in": "r²SCAN", "before_relaxation": {"source": "a calculated one from the Materials Project", "space_group": "Fm-3m", "cell": {"a": 5.935}, "sites": [["Ti", "4a", 0, 0, 0], ["Cu", "8c", 0.25, 0.25, 0.25], ["Zn", "4b", 0.5, 0.5, 0.5]]}}, "notes_on_the_results": {"notes": ["No lower state came from starting with parallel or opposed spins."]}, "run_times": {"relaxation_and_ground_state": ["The learned potential PET-MAD, first guess at the structure, which DFT may not use (4 atoms): 12 s on 4 vCPUs (AMD EPYC).", "r²SCAN single point, 8 runs: from 5 s (4 atoms, 6×6×6 k-mesh, spin-polarised) to 17 s (8 atoms, 432 k-points, spin-polarised, light settings) on 4 vCPUs (AMD EPYC), summing to 66 s.", "r²SCAN relaxation, 2 runs (4 atoms): 6 s (9×9×9 k-mesh, 4 steps) and 12 s (16×16×16 k-mesh, 2 steps) on 4 vCPUs (AMD EPYC).", "r²SCAN single point with band energies (4 atoms, 1,024 k-points, bands at 145 k-points): 8 s on 4 vCPUs (AMD EPYC).", "Together these used 6.9 vCPU-minutes."]}}